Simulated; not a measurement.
{"formula": "Sr4Rh9Ga5", "space_group": "R-3m", "property": "optical response and colour of a metal", "method": {"name": "r²SCAN", "program": "dft", "known_error": "In our tests on 21 metals, its reflectance near 633 nm missed the measured one by 4 percentage points in the median, but by 19 to 28 in copper, TiN and AuAl₂, and in an earlier test by 38 in VN."}, "notes": ["The spectrum is that of independent particles, without local fields or spin–orbit coupling. The free electrons' damping isn't calculated, but taken as 0.1 eV. The transitions between bands are smeared by 0.1 eV, and their lifetimes, which would smooth peaks and dips, are left out.", "A reflectance is a flat surface's at normal incidence, and the colour is that of its mirror reflection in daylight. They and ε are means over polarisations. The film is free-standing and has that mean ε, and the sunlight is AM1.5G. The sphere is far smaller than the wavelength, and a value for a range is a mean over photon energy.", "The lowest plasmon is taken as the first energy at which ε₁ rises through zero with an ε₂ under 2, or under 5 if that zero is sharp. The strongest peak of energy loss can lie far higher. Over 8 eV ε₁ often grazes zero, so the plasmon can be many eV wide, and another zero could have counted. Its energy hasn't been tested against measurement."], "structure": {"cell": {"a": 5.673, "c": 35.112}, "sites": [["Sr", "6c", 0, 0, 0.3533], ["Sr", "6c", 0, 0, 0.4497], ["Rh", "9d", 0.5, 0, 0.5], ["Rh", "18h", 0.1662, 0.8338, 0.9417], ["Ga", "3a", 0, 0, 0], ["Ga", "6c", 0, 0, 0.1118], ["Ga", "6c", 0, 0, 0.2215]], "relaxed_in": "r²SCAN", "starting_structure": "a guess, made by putting other elements into another crystal's structure, and relaxing or resizing it with learned potentials"}, "values": {"unscreened_plasma_energy_of_free_electrons_eV": 3.31, "least_unscreened_plasma_energy_over_polarisations_eV": 2.82, "polarisation_of_plasmon_and_onset": "along c", "lowest_plasmon_eV": 11.4, "interband_onset_eV": null, "reflectance_percent": {"450 nm": 55, "550 nm": 60, "633 nm": 58, "650 nm": 58}, "permittivity_at_633_nm": {"ε1": -6.8, "ε2": 17}, "interband_ε2": {"0.5 eV": 68, "0.75 eV": 56, "1 eV": 39, "1.25 eV": 33, "1.5 eV": 28, "2 eV": 17, "3 eV": 7.1, "5 eV": 5.4}, "plasmonic_quality_−ε1/ε2_at_633_nm": 0.4, "colour_CIELAB": {"L*": 81, "a*": -2, "b*": 4, "C*": 5}, "sunlight_absorbed_by_an_opaque_piece_percent": 37, "daylight_through_a_10_nm_film_percent": 29, "width_of_hyperbolic_range_eV": 0.0, "absorption_of_a_small_sphere_in_water_um2_per_um3": {"400 to 700 nm": 23, "700 to 1350 nm": 5.0}, "mean_interband_ε2_from_800_to_2500_nm": 43}, "ground_state": {"method": "r²SCAN", "program": "dft", "energy_above_hull_meV_per_atom": 0, "magnetic_order": "none"}, "notes_on_the_results": {"notes": ["The free electrons' plasma energy is 3.31 eV (2.8 across c and 4.1 along c). The plasmon is given for light polarised along c, where the crystal conducts best. That polarisation's ε₁ first rises through zero at 7.24 eV, but with an ε₂ of 3.3 that is too damped to count as a plasmon. With such a loss a zero counts only if its width is under a fifth of its energy, and this one's width is more than that energy. The lowest zero that is sharp, or has little loss, is the plasmon at 11.40 eV.", "For light polarised along c, the ε₂ of the transitions between bands is already over 1 at 0.3 eV, the lowest energy that is looked at, so no onset is given. A clear window, in which it stays under 1 just above the plasmon, is looked for only where the plasmon lies under 5 eV.", "At 633 nm, by axis, ε is −1.9 + 15i across c and −17 + 21i along c. Depending on the polarisation, it reflects 51% across c and 72% along c, a contrast of 21 points.", "The absorption of a small sphere of it in water has no strong, clear peak between 0.5 and 5 eV, but rises to 76 μm² per μm³ by 5 eV. The sphere's plasmon needs ε₁ near −3.5 and a small ε₂.", "From 5.46 eV to 7.23 eV, ε₁ is negative for one polarisation and positive for another, and that is the widest of several such stretches. But to count as hyperbolic it has to be larger in size than ε₂ in both, and no such range is 0.05 eV wide. Within that stretch it comes nearest at 6.64 eV, where ε is 1.6 + 3.5i across c and −0.92 + 3.7i along c."]}, "run_times": {"this_property": ["r²SCAN single point with independent-particle optics (18 atoms, 242 k-points, 121-point k-mesh for the optics, 292 bands, k·p interpolation between the k-points): 1.7 min on 16 vCPUs (Intel Xeon)."]}}